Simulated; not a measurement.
{"formula": "SrAuSi", "space_group": "P2_13", "property": "plasma frequency and Fermi velocity", "method": {"name": "r²SCAN", "program": "The DFT code and BoltzTraP2 26.3.1", "known_error": "In our tests on 28 metals, its plasma frequencies missed the measured ones by 13% in the median and were mostly too high, most of all in the magnets Fe and FeSn, at 1.7 and 2.6 times the measured."}, "notes": ["BoltzTraP2 interpolated the bands from 791 irreducible k-points. The sums over the Fermi surface are at 300 K, without spin–orbit coupling. The plasma frequency is Drude's, unscreened. All electrons are taken to have one mean free path λ, which isn't calculated. Correlations that make electrons heavier are left out."], "caution": "Some of these results are doubtful; see the notes after them.", "values": {"plasma_frequency_eV": 0.96, "rms_fermi_velocity_1e5_m_per_s": 2.32, "resistivity_times_mean_free_path_1e-16_ohm_m2": 137}, "structure": {"cell": {"a": 6.638}, "sites": [["Sr", "4a", 0.1086, 0.1086, 0.1086], ["Au", "4a", 0.4088, 0.4088, 0.4088], ["Si", "4a", 0.8206, 0.8206, 0.8206]], "relaxed_in": "r²SCAN", "starting_structure": "a calculated one from the Alexandria database"}, "ground_state": {"method": "r²SCAN", "program": "dft", "energy_above_hull_meV_per_atom": 43, "magnetic_order": "none"}, "notes_on_the_results": {"notes": ["On their own k-mesh, these sums have 0.16 states per eV and atom at the Fermi level.", "In this method it has few carriers, whose number rests on a slight overlap of the bands, so these figures are only rough.", "The remaining notes are on the crystal's structure and ground state.", "Another structure of this formula, one built by analogy with a form of BaAuSi, in space group P-6m2, lies 23 meV per atom below the crystal."]}, "run_times": {"this_property": ["r²SCAN single point with band energies (12 atoms, 250 k-points, bands at 22 k-points): 40 s on 4 vCPUs (Intel Xeon).", "r²SCAN single point with band energies, 8 runs (12 atoms, 250 k-points): from 12 s (bands at 121 k-points) to 55 s (bands at 320 k-points) on 16 vCPUs, summing to 4.7 min.", "BoltzTraP2, band interpolation and Boltzmann transport, 5 runs (12 atoms, 8 bands): from 2 s (22 irreducible k-points) to 8 s (791 irreducible k-points) on 4 vCPUs (AMD EPYC), summing to 17 s.", "Together these used 78 vCPU-minutes."]}}